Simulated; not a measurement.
{"formula": "Na2YRhO4", "space_group": "P2/m", "property": "spin–orbit splittings at the band edges", "method": {"name": "r²SCAN with spin–orbit coupling", "program": "dft", "known_error": "In our tests on 11 semiconductors with no atom heavier than tellurium, r²SCAN's split-off energies were typically 5% under the measured ones (in Carrier and Wei, arXiv:cond-mat/0403409), while its gaps are usually too narrow, and its spin splittings have had only one test against measurement (Sakano et al., arXiv:1205.3005)."}, "notes": ["The bands, and so the gap, were made self-consistent with spin–orbit coupling, with no atom moved.", "The crystal has an inversion, which with time reversal keeps every level twofold, so no band's spins are split.", "Coordinates of k are in the reciprocal axes of the conventional cell.", "The remaining notes are on the crystal's structure and ground state.", "In our tests on compounds of Rh, Ir, Pd, Pt or Au with oxygen or a halogen, the gap in r²SCAN was typically 30 to 50% narrower than HSE06's, which may itself be too wide."], "values": {"r²SCAN_gap_without_the_coupling_eV": 1.47, "r²SCAN_gap_with_the_coupling_eV": 1.47, "valence_top_at": "zone-boundary point k = (0.5, 0, −0.5)", "conduction_bottom_at": "zone-boundary point k = (0.5, 0, −0.5)", "valence_spin_splitting_meV": 0, "valence_spin_splitting_coefficient_α_eV_Å": 0, "conduction_spin_splitting_meV": 0, "conduction_spin_splitting_coefficient_α_eV_Å": 0}, "structure": {"cell": {"a": 5.367, "b": 3.27, "c": 5.81, "beta": 109.19}, "sites": [["Na", "1a", 0, 0, 0], ["Na", "1e", 0.5, 0.5, 0], ["Y", "1f", 0, 0.5, 0.5], ["Rh", "1g", 0.5, 0, 0.5], ["O", "2m", 0.252, 0, 0.7219], ["O", "2n", 0.2892, 0.5, 0.2922]], "relaxed_in": "r²SCAN", "starting_structure": "a calculated one from the Alexandria database"}, "ground_state": {"method": "r²SCAN", "program": "dft", "energy_above_hull_meV_per_atom": 53, "magnetic_order": "none"}, "notes_on_the_results": {"notes": ["Without the coupling, neither edge is a threefold level that lies clear of the other bands, so no split-off energy is given."]}, "run_times": {"this_property": ["r²SCAN+SOC single point with band energies (8 atoms, 100 k-points, with a search for the band edges over many further k-points): 8 s on 16 vCPUs (Intel Xeon)."]}}